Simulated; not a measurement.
{"formula": "TlP15", "space_group": "P-1", "property": "relaxed structure and formation energy", "method": {"name": "r²SCAN+rVV10", "program": "dft", "known_error": "On layered crystals in our tests, it missed measured formation enthalpies by 0.08 eV per atom and volumes by 1.9% on average. Its competing phases and elements may have used any of our builds. Put on one zero, their energies agreed within 0.13 meV per atom in nine of ten, but about one magnetic run in fifty ended in another state."}, "notes": ["A learned potential took the relaxation's first steps, and DFT finished it. No distortion of lower symmetry was looked for, except any that an order of spins or orbitals brings, so the crystal may be unstable against one.", "The values with spin–orbit coupling rest on a further run, with no atom moved. All the others leave it out.", "The hull is built from a list of measured and predicted phases of these elements, in the same method. Most of those were relaxed by a learned potential and then loosely by DFT, which in a few left the potential's cell as it was.", "Without spin–orbit coupling, which lowers free atoms of Tl, Pb, Bi and Po, the cohesive energy is too high.", "A label such as P1 counts that element's sites, in the structure's order.", "The formation energy is relative to hcp Tl and black P (measured enthalpies usually start from red P or else from white P, which lies higher).", "Our list of phases has no other structure of this formula, so none was compared.", "The gap in r²SCAN+rVV10 is typically 20 to 30% too narrow, by our tests."], "structure": {"cell": {"a": 7.177, "b": 9.2, "c": 11.815, "alpha": 89.3, "beta": 102.32, "gamma": 108.48}, "sites": [["Tl", "2i", 0.2142, 0.207, 0.0011], ["P", "2i", 0.0092, 0.3438, 0.4084], ["P", "2i", 0.0241, 0.4325, 0.8295], ["P", "2i", 0.0284, 0.8942, 0.6504], ["P", "2i", 0.105, 0.765, 0.2984], ["P", "2i", 0.1153, 0.901, 0.8372], ["P", "2i", 0.2147, 0.5876, 0.7278], ["P", "2i", 0.2467, 0.4935, 0.1795], ["P", "2i", 0.2814, 0.8767, 0.1717], ["P", "2i", 0.3033, 0.4601, 0.3693], ["P", "2i", 0.3144, 0.9847, 0.5899], ["P", "2i", 0.3349, 0.6912, 0.4349], ["P", "2i", 0.3466, 0.7962, 0.8486], ["P", "2i", 0.3868, 0.2307, 0.6303], ["P", "2i", 0.4657, 0.0888, 0.2753], ["P", "2i", 0.4806, 0.7304, 0.18]], "relaxed_in": "r²SCAN+rVV10", "before_relaxation": {"source": "a guess, made by putting other elements into another crystal's structure, and relaxing or resizing it with learned potentials", "space_group": "P-1", "cell": {"a": 7.268, "b": 9.34, "c": 12.267, "alpha": 90.16, "beta": 101.36, "gamma": 109.65}, "sites": [["Tl", "2i", 0.2233, 0.2126, 0.0018], ["P", "2i", 0.0137, 0.3394, 0.3996], ["P", "2i", 0.0216, 0.4391, 0.8267], ["P", "2i", 0.0274, 0.8953, 0.6614], ["P", "2i", 0.1139, 0.7581, 0.2971], ["P", "2i", 0.1172, 0.9018, 0.8402], ["P", "2i", 0.2079, 0.5944, 0.7272], ["P", "2i", 0.2455, 0.4915, 0.1774], ["P", "2i", 0.2871, 0.8716, 0.174], ["P", "2i", 0.3041, 0.4581, 0.3591], ["P", "2i", 0.3084, 0.9867, 0.5996], ["P", "2i", 0.3407, 0.6878, 0.4246], ["P", "2i", 0.3444, 0.8007, 0.8449], ["P", "2i", 0.3835, 0.2305, 0.6402], ["P", "2i", 0.4721, 0.0826, 0.2751], ["P", "2i", 0.4803, 0.7279, 0.1782]]}}, "values": {"formation_energy_eV_per_atom": -0.017, "energy_above_hull_meV_per_atom": 2, "cohesive_energy_eV_per_atom": 3.49, "band_gap_eV": 1.39, "gap_is_direct": false, "least_direct_gap_eV": 1.52, "density_g_per_cm3": 3.08, "volume_Å3_per_atom": 22.55, "magnetic_order": "none", "formation_energy_with_spin_orbit_eV_per_atom": -0.008, "band_gap_with_spin_orbit_eV": 1.38, "least_direct_gap_with_spin_orbit_eV": 1.51, "dimensions_of_bonding": 2, "is_polar": false, "nearest_neighbours_Å": {"P–P": 2.15, "Tl–P": 3.23}, "neighbours": {"Tl": "10 P at 3.23 to 3.84 Å [1 more P at 4.50 Å]", "P1, P3, P6, P9, P10 and P13": "3 P at 2.16 to 2.26 Å", "P2 and P12": "3 P at 2.15 to 2.24 Å and 1 Tl at 3.28 Å", "P4 and P11": "3 P at 2.20 to 2.31 Å", "P5": "2 P at 2.15 and 2.16 Å (97° apart) and 2 Tl at 3.23 and 3.26 Å", "P7 and P15": "3 P at 2.22 to 2.29 Å and 1 Tl at 3.30 to 3.31 Å", "P8": "3 P (1 at 2.19, 1 at 2.20 and 1 at 2.24 Å) and 2 Tl at 3.55 and 3.73 Å", "P14": "3 P (1 at 2.19, 1 at 2.23 and 1 at 2.25 Å) and 1 Tl at 3.69 Å"}, "lowest_mixture_of_other_formulas": [{"formula": "P", "share_of_atoms": 0.625}, {"formula": "TlP5", "space_group": "Pmc2_1", "share_of_atoms": 0.375, "formation_energy_eV_per_atom": -0.05, "structure_is_from": "the Materials Project"}], "energy_above_that_mixture_meV_per_atom": 2}, "notes_on_the_results": {"notes": ["Through its 10 P, Tl shares a face with 1 Tl.", "The strongest bonds, judged by their lengths, form layers, and the shortest contact between those is P–P at 3.33 Å.", "The relaxed crystal is itself among the listed phases, one built by analogy with a form of NaP₁₅.", "No moments survive from a start with parallel spins.", "The band gap is indirect, from Γ to the zone-boundary point k = (−0.5, 0.5, 0.5). The least direct gap lies at a point near k = (0.43, −0.39, 0.36). Here k is in the reciprocal axes of the conventional cell."]}, "run_times": {"relaxation_and_ground_state": ["The learned potential PET-MAD, first guess at the structure, which DFT may not use (32 atoms): 17 s on 4 vCPUs (AMD EPYC).", "r²SCAN+rVV10 single point, 2 runs (32 atoms, 12 k-points): 5 s and 9 s (spin-polarised) on 16 vCPUs.", "r²SCAN+rVV10 relaxation, 2 runs (32 atoms): 37 s (60 k-points, 5 steps) and 53 s (12 k-points, 9 steps) on 16 vCPUs (Intel Xeon).", "r²SCAN+rVV10 single point with band energies, 3 runs (32 atoms, 18 k-points): from 7 s (bands at 30 k-points) to 13 s (bands at 95 k-points) on 16 vCPUs (AMD EPYC), summing to 29 s.", "r²SCAN+rVV10+SOC single point with band energies (32 atoms, 12 k-points, bands at 15 k-points): 15 s on 16 vCPUs (AMD EPYC).", "Together these used 41 vCPU-minutes."]}}